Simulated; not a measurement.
{"material": "amorphous Hf₃₉Al₂₁La₂₀Ti₂₀ oxide", "nominal_atomic_percent": {"Al": 7.51, "Hf": 13.95, "La": 7.16, "O": 64.22, "Ti": 7.16}, "how_its_cells_were_made": "The learned potential PET-MAD-S 1.6 cooled 6 melts of about 100 atoms (starting temperature 4000 to 4500 K) at 88 to 99 K/ps, with its pressure corrected to DFT's, to 45% of their starting temperature, and then to 300 K in a few ps. VASP, in r²SCAN+rVV10 without spin, then relaxed each glass's atoms and volume at 0 K. Springs kept the hot anions from pairing. So fast a quench leaves more disorder than a real glass has, and the composition may really crystallise or unmix.", "cells": 6, "density": {"method": "The volume that VASP's r²SCAN+rVV10 gave after the learned potential's quench.", "known_error": "It was 4% from the measured density (root mean square) in 45 oxide glasses and dense films.", "g_per_cm3": 6.62}, "thermal_conductivity": {"method": "Calculated by the harmonic theory of Allen and Feldman, in r²SCAN+rVV10 without spin, by our plane-wave PAW DFT code. That relaxed each cell's atoms again at its volume, to 0.003 eV/Å, and found its force constants by perturbation theory, at 500 eV and Γ. They were interpolated to 4×4×4 wavevectors, with the long-ranged forces of the Born charges. A mode's diffusivity sums its couplings to the others by the heat flux, and we gave that sum's delta function a Gaussian's standard deviation of 1.1 to 1.2 meV, which is four spacings of the lower half of the modes. The modes have Bose–Einstein statistics, and the structure is frozen at every temperature. Anharmonicity, the long free paths of sound waves, any electrons' heat and a film's interfaces are left out.", "known_error": "It usually reads low, and it failed its check on films. For about 55 bulk oxide glasses at room temperature, it gave a median 0.8 of the measured value, and 0.65 to 1.1 for eight in ten. About a quarter of those were measured as diffusivities, which we multiplied by our own heat capacities. For 19 oxide and nitride films the median was 0.8 too, but that range was 0.5 to 1.6, and it predicted the changes between one laboratory's films no better than assuming none. In–Zn and In–Ga–Zn oxides read 0.45 to 0.75, and no oxide of Hf or Zr could be checked. Other temperatures are nearly unchecked, and the cold values can be much lower still, as Si₃N₄'s was at 100 K.", "numerical_tests": "In tests on three to fourteen oxide cells each, other k-points, a higher cutoff or HSE06 moved the value at 300 K by under 2%. Twice the atoms moved Al₂O₃'s by 2%, and SiO₂'s by −1 ± 8%. VASP's force constants, with our own sum, agreed within 3% in two cells.", "cautions": ["Some of these results are doubtful; see the notes after them."], "at_300_k_w_per_m_k": 0.821, "its_standard_error_over_the_cells": 0.01, "by_cell_at_300_k_w_per_m_k": {"1": 0.765, "2": 0.835, "3": 0.803, "4": 0.823, "5": 0.86, "6": 0.841}, "thermal_diffusivity_at_300_k_mm2_per_s": 0.338, "by_temperature_w_per_m_k": {"100 K": 0.382, "150 K": 0.542, "200 K": 0.665, "250 K": 0.756, "300 K": 0.821, "400 K": 0.905, "500 K": 0.952, "600 K": 0.98}, "notes_on_the_results": {"cautions": ["In cell 1, some interpolated modes away from Γ are imaginary, and are left out."]}}, "minimum_thermal_conductivity": {"method": "Cahill and Pohl's formula, for comparison, with the speeds of sound from Voigt's averages of VASP's r²SCAN+rVV10 elastic constants. For those a learned potential proposed how the ions follow a strain.", "known_error": "For about 75 oxides and nitrides, the value at 300 K was a median 1.0 times the measured one, and 0.7 to 1.6 for eight in ten. Such cells' Young's moduli average about a fifth under the measured ones, so the speeds are probably a tenth low.", "longitudinal_and_transverse_speeds_km_per_s": [5.34, 2.77], "at_300_k_w_per_m_k": 0.99, "at_high_temperature_w_per_m_k": 1.1}, "thermodynamics": {"method": "Our harmonic sums over the same r²SCAN+rVV10 modes of our DFT code, at constant volume.", "known_error": "They weren't checked against measurements. They leave out anharmonicity, expansion, the glass transition and the configurational entropy.", "heat_capacity_j_per_g_k": {"100 K": 0.149, "150 K": 0.226, "200 K": 0.287, "250 K": 0.333, "300 K": 0.367, "400 K": 0.412, "500 K": 0.437, "600 K": 0.453}, "vibrational_entropy_at_300_k_j_per_k_and_mole_of_atoms": 19.3, "zero_point_energy_mev_per_atom": 70.6}, "vibrations": {"method": "Our sums over the same harmonic r²SCAN+rVV10 modes and Allen–Feldman diffusivities of our DFT code, with the cells pooled. A participation ratio is 1 where all atoms share a mode's energy equally.", "known_error": "They weren't checked against measurements. In four cells of various glasses, VASP's wavenumbers agreed within about 5 cm⁻¹ (root mean square). So small a cell describes the lowest band poorly, and overstates a localised mode's participation ratio.", "columns": ["per cent of the modes", "their mean diffusivity in mm²/s", "per cent of the conductivity at 300 K", "their mean participation ratio at Γ", "per cent of the infrared intensity at Γ, by the Born charges of every cell"], "by_wavenumber_per_cm": {"0 to 50": [1.6, 0.94, 5.8, 0.16, 0.2], "50 to 100": [7.6, 0.465, 13.9, 0.19, 0.8], "100 to 150": [8.9, 0.355, 12.1, 0.24, 1.8], "150 to 200": [8.3, 0.313, 9.8, 0.36, 4.0], "200 to 250": [8.1, 0.301, 8.8, 0.41, 7.0], "250 to 300": [7.8, 0.315, 8.5, 0.4, 6.9], "300 to 350": [7.5, 0.31, 7.6, 0.39, 10.4], "350 to 400": [7.3, 0.315, 7.0, 0.38, 10.9], "400 to 450": [6.9, 0.31, 6.1, 0.36, 10.7], "450 to 500": [6.6, 0.309, 5.3, 0.33, 9.9], "500 to 550": [5.9, 0.291, 4.1, 0.32, 9.0], "550 to 600": [5.1, 0.288, 3.2, 0.29, 6.6], "600 to 650": [4.0, 0.301, 2.4, 0.27, 5.3], "650 to 700": [3.6, 0.314, 2.0, 0.25, 4.9], "700 to 750": [3.4, 0.268, 1.5, 0.24, 3.6], "750 to 800": [3.0, 0.215, 0.9, 0.17, 2.6], "800 to 850": [2.4, 0.181, 0.5, 0.12, 2.9], "850 to 900": [1.4, 0.143, 0.2, 0.08, 1.4], "900 to 950": [0.6, 0.116, 0.1, 0.05, 0.9]}}, "dielectric_response": {"method": "Perturbation theory in r²SCAN+rVV10 by our DFT code, on a shifted 2×2×2 mesh, with the ions' part from the harmonic modes at Γ. One soft mode can dominate that part in a cell, so these are medians over every cell.", "known_error": "These weren't themselves checked against measurements. In 356 oxide cells both constants were a median 2% above those of a method in VASP, whose static constant erred by about 25% against measured oxides. That one was 1.6 to 1.8 times too high for five of nine films with much La or Zr, and only 0.4 to 0.6 of the four highest measured constants, those of Nb₂O₅, SrTa₂O₆, LaLuO₃ and a bismuth borate.", "electronic_dielectric_constant": 4.22, "static_dielectric_constant": 18.2, "mean_born_charges_e": {"Al": 3.0, "Hf": 4.89, "La": 4.25, "O": -2.39, "Ti": 4.53}}, "run_times": ["r²SCAN+rVV10 relaxation, perturbation theory with a field and Allen–Feldman sums in our DFT code, 6 runs (98 to 103 atoms): 503 to 762 s each on 16 vCPUs (AMD EPYC)."]}